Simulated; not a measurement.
{"formula": "Ra2SeS", "space_group": "R-3m", "property": "relaxed structure and formation energy", "method": {"name": "r²SCAN+rVV10", "program": "dft", "known_error": "On compounds with a large volume per atom in our tests, it missed measured formation enthalpies by 0.06 eV per atom and volumes by 1.7% on average."}, "notes": ["A learned potential took the relaxation's first steps, and DFT finished it. No distortion of lower symmetry was looked for, except any that an order of spins or orbitals brings, so the crystal may be unstable against one.", "The values with spin–orbit coupling rest on a further run, with no atom moved. All the others leave it out.", "The hull is built from a list of measured and predicted phases of these elements, in the same method. Most of those were relaxed by a learned potential and then loosely by DFT, which in a few left the potential's cell as it was.", "The formation energy is relative to bcc Ra, trigonal Se and orthorhombic S₈.", "Our list of phases has no other structure of this formula, so none was compared.", "Nearly all the compounds of Ra from which the hull is built are copies of like elements' compounds, so a missing competing phase is likelier than usual.", "Radium has no stable isotope, so this crystal is radioactive.", "The gap in r²SCAN+rVV10 is typically 20 to 30% too narrow, by our tests.", "With spin–orbit coupling a gap in r²SCAN+rVV10 is usually too narrow, so it needn't be nearer the real one than the gap without."], "values": {"formation_energy_eV_per_atom": -2.266, "energy_above_hull_meV_per_atom": 4, "cohesive_energy_eV_per_atom": 4.55, "band_gap_eV": 2.57, "gap_is_direct": false, "least_direct_gap_eV": 2.61, "density_g_per_cm3": 6.23, "volume_Å3_per_atom": 37.49, "magnetic_order": "none", "formation_energy_with_spin_orbit_eV_per_atom": -2.266, "band_gap_with_spin_orbit_eV": 2.41, "least_direct_gap_with_spin_orbit_eV": 2.41, "dimensions_of_bonding": 3, "is_polar": false, "nearest_neighbours_Å": {"Ra–S": 3.31, "Ra–Se": 3.38}, "neighbours": {"Ra": "3 S at 3.31 Å and 3 Se at 3.38 Å [RaS₃Se₃ octahedron]", "Se": "6 Ra at 3.38 Å", "S": "6 Ra at 3.31 Å"}, "lowest_mixture_of_other_formulas": [{"formula": "RaS", "space_group": "Fm-3m", "share_of_atoms": 0.5, "formation_energy_eV_per_atom": -2.289, "structure_is_by_analogy": true}, {"formula": "RaSe", "space_group": "Fm-3m", "share_of_atoms": 0.5, "formation_energy_eV_per_atom": -2.251, "structure_is_by_analogy": true}], "energy_above_that_mixture_meV_per_atom": 4}, "structure": {"cell": {"a": 4.732, "c": 23.197}, "sites": [["Ra", "6c", 0, 0, 0.2473], ["Se", "3a", 0, 0, 0], ["S", "3b", 0, 0, 0.5]], "relaxed_in": "r²SCAN+rVV10", "before_relaxation": {"source": "a guess, made by putting other elements into another crystal's structure, with its cell estimated from like compounds, by learned potentials and a fit to DFT's volumes", "space_group": "R-3m", "cell": {"a": 4.766, "c": 23.337}, "sites": [["Ra", "6c", 0, 0, 0.2476], ["Se", "3a", 0, 0, 0], ["S", "3b", 0, 0, 0.5]]}}, "notes_on_the_results": {"notes": ["Through its 3 Se and 3 S, Ra shares edges with 12 Ra, and corners with 6 Ra (Ra–S/Se–Ra 180°).", "The relaxed crystal is itself among the listed phases, one built by analogy with a form of Ba₂SeS.", "No moments survive from a start with parallel spins.", "The band gap is indirect, from Γ to the zone-boundary point k = (0, 0.5, 1). The least direct gap lies at the zone-boundary point k = (0, 0.5, 1). Here k is in the reciprocal axes of the conventional cell."]}, "run_times": {"relaxation_and_ground_state": ["The learned potential PET-MAD, first guess at the structure, which DFT may not use (4 atoms): 12 s on 4 vCPUs (AMD EPYC).", "r²SCAN+rVV10 single point, 2 runs (4 atoms): 13 s (49 k-points) and 27 s (64 k-points, spin-polarised) on 4 vCPUs (Intel Xeon).", "r²SCAN+rVV10 relaxation, 2 runs (4 atoms): 30 s (256 k-points, 3 steps) and 76 s (64 k-points, 7 steps) on 4 vCPUs.", "r²SCAN+rVV10 single point with band energies, 2 runs (4 atoms, 64 k-points): 14 s (bands at 9 k-points) and 16 s (bands at 48 k-points) on 4 vCPUs (Intel Xeon).", "r²SCAN+rVV10+SOC single point with band energies (4 atoms, 49 k-points, bands at 9 k-points): 45 s on 4 vCPUs (Intel Xeon).", "r²SCAN+rVV10+SOC single point with band energies (4 atoms, 49 k-points, with a search for the band edges over many further k-points): 45 s on 16 vCPUs (AMD EPYC).", "Together these used 28 vCPU-minutes."]}}